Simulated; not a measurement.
{"formula": "K3PaTi2Te6", "space_group": "C2/m", "property": "orbital make-up of the electronic states", "method": {"name": "r²SCAN+rVV10, with Löwdin's projections of the states", "program": "our DFT code", "known_error": "In our tests on 61 crystals, our DFT code and VASP agreed within 0.05 eV on a centre and 1 point on a share nine times in ten, but another choice of orbitals often changes a share by 10 to 60% of itself, and typically moves a centre by 0.1 eV, or by 0.3 for an early metal's d and 0.7 for a metal's p."}, "notes": ["Our DFT code projects the states on free atoms' orbitals, made orthogonal by Löwdin's method, and our own script averages over energy, so counts and shares are approximate.", "A shell's centre is the mean energy of the middle 80% of its filled states, over all its element's atoms, and its marks are the means around their 10% and 90% points. Its count includes its share of the bonds, so a formally empty shell has one too.", "Energies are from the Fermi level, and states are counted down to −12 eV, or −17 for K 3p, Pa 6d, Ti 3d, Te 5s and Te 5p. A shell may have gaps between its marks, so its centre is a mean and needn't be a level. Weight in a distant band can pull a mark far out, and the centre too.", "In reality the 5f states of Pa are much changed by spin–orbit coupling and by correlation, which are left out, so their figures are only a rough guide.", "Densities of states are of both spins, and are converged to about 5%, except beside narrow peaks and in dips. Those at the Fermi level are averaged over about 0.1 eV, so beside a steep edge they take in its tail.", "The empty d shell of K isn't projected on, though those of Ca, Sr and Ba are. So the other atoms' figures take in part of that weight, and can read up to about a fifth higher than they would beside one of those three.", "The rest of the states lies in shells that aren't named, such as most elements' outer s, or in no orbital, as between the atoms. Most metals' empty p shells aren't projected on, so their neighbours' counts and shares take in part of that weight.", "The d shell of Pa is wide enough to take in part of the neighbours' states, so its weight in the filled states and at the Fermi level can be too high.", "These states are calculated without spin–orbit coupling, which would split Te 5p.", "The remaining notes are on the crystal's structure and ground state.", "Few compounds of Pa have been made, so a missing competing phase is likelier than usual.", "A partly filled 5f shell has several states in r²SCAN, and a calculation can end in one that is up to 0.1 eV per atom above the lowest, with another gap and another ranking of the magnetic orders. In our tests, r²SCAN's volumes for metals with moments on uranium, plutonium or americium ran from 6% too small to 15% too large.", "The ground state's moments on protactinium are the spins alone, without the orbital moments that spin–orbit coupling brings. The real moments on protactinium, and their order, may be quite different, and in many such metals they vanish.", "DFT can miss strong correlation in the 5f bands of protactinium, so the real states at the Fermi level may be quite different.", "The ground state's two gaps alone don't show whether spin–orbit coupling has inverted the bands.", "r²SCAN+rVV10 can give a metal moments that are too large, or that the real one lacks, and can choose the wrong order."], "caution": "The crystal's structure or ground state is in some doubt; see the notes after the results.", "values": {"filled_shells": {"K 3p": {"electrons_per_atom": 6.0, "centre_eV": -15.15, "lower_mark_eV": -15.2, "upper_mark_eV": -15.1}, "Pa 6d": {"electrons_per_atom": 2.7, "centre_eV": null, "lower_mark_eV": null, "upper_mark_eV": -1.9}, "Pa 5f": {"electrons_per_atom": 1.8, "centre_eV": -1.38, "lower_mark_eV": -3.1, "upper_mark_eV": -0.3}, "Ti 3d": {"electrons_per_atom": 2.8, "centre_eV": -1.6, "lower_mark_eV": -4.3, "upper_mark_eV": -0.2}, "Te 5s": {"electrons_per_atom": 1.7, "centre_eV": -11.39, "lower_mark_eV": -11.9, "upper_mark_eV": -10.5}, "Te 5p": {"electrons_per_atom": 4.7, "centre_eV": -3.02, "lower_mark_eV": -4.3, "upper_mark_eV": -1.9}}, "states_at_the_fermi_level_per_eV_per_atom": 0.22, "mean_states_per_eV_per_atom_in_ranges_from_the_fermi_level": {"−1.5 to 0 eV": 0.24, "−0.3 to 0 eV": 0.34, "0 to 0.3 eV": 0.46, "0 to 1.5 eV": 1.01}, "shares_at_the_fermi_level_percent": {"Ti 3d": 58, "Pa 5f": 27, "Te 5p": 10, "Pa 6d": 3, "the rest": 2}, "states_at_the_fermi_level_per_eV_per_atom_of_its_element": {"Pa 6d": 0.075, "Pa 5f": 0.73, "Ti 3d": 0.77, "Te 5s": 0.001, "Te 5p": 0.043}}, "structure": {"cell": {"a": 7.39, "b": 12.805, "c": 8.499, "beta": 107.06}, "sites": [["K", "2a", 0, 0, 0], ["K", "4g", 0, 0.336, 0], ["Pa", "2d", 0, 0.5, 0.5], ["Ti", "4h", 0, 0.1591, 0.5], ["Te", "4i", 0.2207, 0, 0.7059], ["Te", "8j", 0.2399, 0.3245, 0.6991]], "relaxed_in": "r²SCAN+rVV10", "starting_structure": "a calculated one from the Alexandria database"}, "ground_state": {"method": "r²SCAN+rVV10", "program": "our DFT code", "energy_above_hull_meV_per_atom": 28, "magnetic_order": "ferromagnetic", "kind_of_order_is_decided_in_this_method": false}, "notes_on_the_results": {"notes": ["Part of Pa 6d lies far down, among the s bands, which pull its lower mark down to −11.4 eV, and can pull its centre too, which comes out at −4.25 eV, so neither is given as a value.", "Within 1.5 eV of the Fermi level the density of states, per eV and atom and averaged over about 0.1 eV, is highest (2.16) at +0.85 eV. It stays above half of that from +0.68 to +1.08 eV. Unaveraged, it is under 0.002, as in a gap or a very light band, from about −1.18 to −0.68 eV.", "The remaining notes are on the crystal's structure and ground state.", "The magnetic order is undecided, since the lowest states are too close to rank with confidence."]}, "run_times": {"this_property": ["Our DFT code, r²SCAN+rVV10 single point with density of states (12 atoms, 180 k-points, 968-point k-mesh for the density of states, spin-polarised): 4.2 min on 16 vCPUs (Intel Xeon)."]}}